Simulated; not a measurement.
{"formula": "Al0.933Mn0.067Sb", "space_group": "F-43m", "property": "random alloy", "of": {"alloy": "Al1-xMnxSb", "x": 0.067}, "method": {"name": "r²SCAN+rVV10 on a special quasirandom cell of 60 atoms, at 0 K and without the entropy of mixing", "program": "The DFT code, and icet 4.0 for the arrangement", "known_error": "We have no test on such alloys, and in our tests on eight alloys of two metals, the mixing energy missed the measured or fitted one by 17 meV per atom on average, and by 48 in Cu–Au."}, "notes": ["In our tests two codes' mixing energies differed by up to 1.3 meV per atom, which here would be 0.04 eV in the interaction parameter.", "The cell's spins were started in the ferromagnetic order that was found for MnSb. No other start was tried, so a lower state may exist, and a real alloy's spins may be disordered. The mixing energy is taken from each end member's own lowest state, which for AlSb has no moments.", "In our tests on metals, r²SCAN made strong magnets' moments 14% too large on average, and gave moments to many that have no magnetic order, which can also shift a mixing energy.", "Without a U, r²SCAN's gap in a compound with moments on an open d shell can be several times too narrow, or missing.", "The cell holds only 2 Mn atoms, so it is a rough stand-in for a random alloy.", "The distances are means over each shared site's 4 nearest atoms."], "structure": {"cell": {"a": 6.161}, "sites": [[{"Al": 0.933, "Mn": 0.067}, "4a", 0, 0, 0], ["Sb", "4c", 0.25, 0.25, 0.25]], "relaxed_in": "r²SCAN+rVV10", "starting_structure": "one between the relaxed AlSb and MnSb, both begun in the structure of AlSb, which is a measured one from the Crystallography Open Database"}, "values": {"mixing_energy_meV_per_atom": 8.7, "interaction_parameter_eV_per_shared_site": 0.279, "formation_energy_eV_per_atom": -0.205, "net_spin_moment_μB_per_atom": 0.13, "mean_sizes_of_spin_moments_in_atomic_spheres_μB": {"Mn": 4.13}, "density_g_per_cm3": 4.28, "volume_Å3_per_atom": 29.23, "volume_above_vegards_law_percent": 0.1, "mean_nearest_neighbour_distances_Å": {"Al–Sb": 2.67, "Mn–Sb": 2.68}}, "ground_state": {"method": "r²SCAN+rVV10", "program": "dft", "energy_above_hull_meV_per_atom": 33}, "notes_on_the_results": {"notes": ["The cell has no gap in r²SCAN+rVV10, so HSE06 wasn't run.", "Among measured and predicted phases the hull is of AlSb (F-43m) and MnSb (P6_3/mmc), and lies 24 meV per atom below the end members in this structure, from which the mixing energy is taken.", "The mixing energy takes the end members on the cell's own k-points, and would be 8.4 meV per atom with them on their usual meshes. In our tests on small cells of metals, the k-points left errors of up to 4 meV per atom in the mixing energy.", "The structure is the supercell's average, in AlSb's symmetry, and the atoms lie up to 0.07 Å from its sites. A learned potential took the relaxation's first steps, and DFT finished it.", "The formation energy is relative to fcc Al, antiferromagnetic δ-Mn (lower in r²SCAN+rVV10 than its usual form) and rhombohedral Sb."]}, "run_times": {"this_property": ["r²SCAN+rVV10 single point, 3 runs (2 atoms): from 3 s (6×6×6 k-mesh, spin-polarised) to 8 s (9×9×9 k-mesh) on 4 vCPUs, summing to 14 s.", "r²SCAN+rVV10 relaxation (2 atoms, 6×6×6 k-mesh, 4 steps): 6 s on 4 vCPUs (Intel Xeon 6975P-C).", "r²SCAN+rVV10 single point with band energies, 2 runs (2 atoms, 6×6×6 k-mesh): 4 s (bands at 46 k-points) and 4 s (bands at 19 k-points) on 4 vCPUs (Intel Xeon 6975P-C).", "r²SCAN+rVV10+SOC single point with band energies, 2 runs (2 atoms, 5×5×5 k-mesh): 4 s (bands at 9 k-points) and 9 s (with a search for the band edges over many further k-points) on 4 vCPUs (Intel Xeon).", "The learned potential PET-OMat, first guess at the structure, which DFT may not use (2 atoms): 8 s on 4 vCPUs (AMD EPYC).", "r²SCAN+rVV10 single point, 8 runs: from 6 s (2 atoms, 6×6×6 k-mesh, spin-polarised) to 44 s (2 atoms, 1,920 k-points, spin-polarised) on 4 vCPUs, summing to 2.4 min.", "r²SCAN+rVV10 single point, 3 runs (spin-polarised): from 8 s (8 atoms, 256 k-points, light settings) to 4.9 min (60 atoms, 4×4×4 k-mesh) on 16 vCPUs (AMD EPYC), summing to 5.2 min.", "r²SCAN+rVV10 relaxation, 3 runs (2 atoms, spin-polarised): from 7 s (9×9×9 k-mesh, 2 steps) to 13 s (12×12×12 k-mesh, 4 steps) on 4 vCPUs (AMD EPYC), summing to 29 s.", "r²SCAN+rVV10 relaxation, 7 runs (spin-polarised): from 7 s (4 atoms, 432 k-points, 2 steps) to 3.0 min (60 atoms, 3×3×3 k-mesh, 4 steps) on 16 vCPUs (AMD EPYC), summing to 4.2 min.", "r²SCAN+rVV10 single point with band energies, 3 runs (2 atoms, 15×15×15 k-mesh, spin-polarised): from 8 s (bands at 11 k-points) to 15 s (bands at 132 k-points) on 4 vCPUs (AMD EPYC), summing to 34 s.", "The learned potential PET-OMat, relaxations of the shaken end members, with the choice of their supercell (60 atoms): 26 s on 4 vCPUs (AMD EPYC).", "icet and the learned potential PET-OMat, search for a special quasirandom structure, and its relaxation to start DFT from (60 atoms): 39 s on 4 vCPUs (AMD EPYC).", "Together these used 2.8 vCPU-hours.", "Of these, the runs added for a random alloy's supercell (methods run: r²SCAN+rVV10, a learned potential) used 2.8 vCPU-hours.", "A calculation may also rest on runs that weren't added for it.", "Its runs, timed or not, include those on its pure end members."]}}